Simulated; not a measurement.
{"formula": "K2VBr2Cl4", "space_group": "I4/m", "property": "band gap", "method": {"name": "HSE06, without phonons or spin–orbit coupling", "program": "dft", "known_error": "In our tests on 44 magnetic insulators of 3d metals, HSE06 missed the measured gap, mostly an edge of absorption, by 0.7 eV on average, and was usually too wide."}, "notes": ["The least direct gap is taken within one spin.", "HSE06 can hold up moments and open a false gap in a compound that is really a metal, as many with one d electron or a mixed valence are.", "Coordinates of k are in the reciprocal axes of the conventional cell.", "The remaining notes are on the crystal's structure and ground state.", "r²SCAN+U+rVV10 can choose the wrong magnetic order, or give one to a crystal that really has none.", "A U can give moments to a compound with one d electron that really has none, as it does the metal SrVO₃, and VO₂, whose ions really pair.", "With a U, an order of the d orbitals can distort a crystal far more than it really does."], "caution": "The crystal's structure or ground state is in some doubt; see the notes after the results.", "structure": {"cell": {"a": 6.772, "c": 10.409}, "sites": [["K", "4d", 0, 0.5, 0.25], ["V", "2a", 0, 0, 0], ["Br", "4e", 0, 0, 0.2422], ["Cl", "8h", 0.1903, 0.2813, 0]], "relaxed_in": "r²SCAN+U+rVV10 (U = 1 eV on V)", "starting_structure": "a calculated one, made by putting other elements into a structure from the Materials Project or the Crystallography Open Database and relaxing it with the learned potential PET-OMat"}, "values": {"band_gap_eV": 2.09, "gap_type": "indirect", "valence_top_at": "Γ", "conduction_bottom_at": "zone-boundary point k = (0, 0, 1)", "least_direct_gap_eV": 2.15, "least_direct_gap_at": "Γ", "sizes_of_the_largest_moments_within_atomic_spheres_μB": {"V": 0.96}}, "ground_state": {"method": "r²SCAN+U+rVV10", "program": "dft", "energy_above_hull_meV_per_atom": 12, "band_gap_eV": 0.94, "magnetic_order": "ferromagnetic", "kind_of_order_is_decided_in_this_method": false}, "notes_on_the_results": {"notes": ["Both edges belong to the majority spin.", "The remaining notes are on the crystal's structure and ground state.", "The crystal's relaxation moved far from the starting structure.", "The crystal's relaxation began in space group Fmmm with 9 atoms in the primitive cell, and didn't keep that symmetry.", "The magnetic order is undecided, since the lowest states are too close to rank with confidence.", "The gap depends on the order: in r²SCAN+U+rVV10 and on the same k-points, another state, with opposed spins and no net moment, has a gap that is 0.22 eV wider."]}, "run_times": {"this_property": ["HSE06 single point with band energies (9 atoms, 3×3×3 k-mesh, bands at 7 k-points, spin-polarised): 30 s on 16 vCPUs (AMD EPYC)."]}}